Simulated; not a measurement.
{"formula": "BaPd2As2", "space_group": "I4/mmm", "property": "Bader charges", "method": {"name": "r²SCAN, with Bader's analysis of the density", "program": "our DFT code", "known_error": "In our tests on over 100 crystals, our DFT code's and VASP's mean charges of an element differed by 0.01 e in the median, and by about 0.3 e at most, in perchlorates, where our DFT code's match a calculation with all the electrons."}, "notes": ["Sites are numbered by element in the order of the structure's list, and are given only where an element's atoms differ by 0.05 e or more.", "A Bader charge is not an oxidation state: in a salt it's usually smaller, and in an alloy it also counts how the atoms share the space.", "Our own script averages the atoms' charges, and gives any maximum of the density on a bond between two like atoms of a non-metal or metalloid to those atoms.", "Electrons between the atoms, as in an electride, count as an atom's unless the density has a maximum there."], "values": {"mean_charges_e": {"Ba": 1.32, "Pd": -0.31, "As": -0.35}, "charges_of_unlike_sites_e": {"Pd1": -0.26, "Pd2": -0.37, "As1": -0.23, "As2": -0.46}, "mean_basin_volumes_Å3": {"Ba": 24.4, "Pd": 20.1, "As": 20.8}}, "structure": {"cell": {"a": 4.527, "c": 20.709}, "sites": [["Ba", "4e", 0, 0, 0.1239], ["Pd", "4c", 0, 0.5, 0], ["Pd", "4e", 0, 0, 0.3053], ["As", "4d", 0, 0.5, 0.25], ["As", "4e", 0, 0, 0.4334]], "relaxed_in": "r²SCAN", "starting_structure": "a calculated one from the Materials Project"}, "ground_state": {"method": "r²SCAN", "program": "our DFT code", "energy_above_hull_meV_per_atom": 0, "magnetic_order": "none"}, "run_times": {"this_property": ["Our DFT code, r²SCAN single point with Bader charges (10 atoms, 512 k-points): 25 s on 4 vCPUs (AMD EPYC)."]}}